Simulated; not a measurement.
{"formula": "CrTi2V3(PO4)6", "space_group": "P1", "property": "effective masses", "method": {"name": "r²SCAN+U without spin–orbit coupling or phonons, as the bare bands' conductivity masses, averaged over each edge's carriers at 300 K", "program": "The DFT code and BoltzTraP2 26.3.1"}, "notes": ["A carrier's mass is the harmonic mean over directions.", "The distance to the next band is the least at one k-point, among the states within 0.1 eV of the edge.", "A density-of-states mass is that of one band with both spins which would hold as many carriers.", "The moments are held in their order, which a real crystal may have lost at 300 K. Another order, even of nearly the same energy, can halve or double a heavy mass.", "Values are capped at 50 mₑ. A heavier mass is only rough, and the interpolation's noise can make it far too light.", "These masses can depend strongly on the U, and with the same U two codes differed by a quarter in one of our tests. Real carriers in such a crystal may hop as small polarons, which are left out.", "Coordinates of k are in the reciprocal axes of the conventional cell.", "The remaining notes are on the crystal's structure and ground state.", "In our tests on oxides, the gap in r²SCAN with a U missed measured ones by 0.5 eV on average, and was about as often too wide as too narrow.", "r²SCAN+U can choose the wrong magnetic order, or give one to a crystal that really has none.", "With a U, an order of the d orbitals can distort a crystal far more than it really does."], "caution": "Some of these results are doubtful; see the notes after them.", "values": {"electron_mass_mₑ": "over 50", "electron_masses_by_direction_mₑ": {"at 5° from [01−1]": "over 50", "at 21° from [1−1−1]": "over 50", "at 14° from [111]": "over 50"}, "electron_density_of_states_mass_mₑ": 15, "effective_density_of_conduction_states_at_300_K_per_cm3": 1.4e+21, "conduction_bottom_at": "near k = (−0.36, 0.28, 0.14)", "distance_to_the_next_conduction_band_of_its_spin_eV": 0.04, "distance_to_the_conduction_bottom_of_the_other_spin_eV": 0.08, "hole_mass_mₑ": 44, "hole_masses_by_direction_mₑ": {"at 12° from [01−1]": 20, "at 20° from [1−10]": "over 50", "at 9° from [111]": "over 50"}, "hole_density_of_states_mass_mₑ": 12, "effective_density_of_valence_states_at_300_K_per_cm3": 1e+21, "valence_top_at": "zone-boundary point k = (0, 0.5, 0)", "distance_to_the_next_valence_band_of_its_spin_eV": 0.07, "distance_to_the_valence_top_of_the_other_spin_eV": 0.06}, "structure": {"cell": {"a": 8.3, "b": 8.392, "c": 8.404, "alpha": 61.38, "beta": 61.97, "gamma": 61.95}, "sites": [["Cr", "1a", 0, 0, 0], ["Ti", "1a", 0.143, 0.1395, 0.1425], ["Ti", "1a", 0.6412, 0.6404, 0.6409], ["V", "1a", 0.2849, 0.2806, 0.2812], ["V", "1a", 0.4969, 0.5001, 0.5011], ["V", "1a", 0.7845, 0.7803, 0.7816], ["P", "1a", 0.0976, 0.683, 0.3884], ["P", "1a", 0.1831, 0.6021, 0.8927], ["P", "1a", 0.3898, 0.0971, 0.6858], ["P", "1a", 0.6012, 0.8882, 0.1818], ["P", "1a", 0.6855, 0.3887, 0.0993], ["P", "1a", 0.8906, 0.1829, 0.6003], ["O", "1a", 0.0334, 0.6392, 0.8145], ["O", "1a", 0.0459, 0.2, 0.3974], ["O", "1a", 0.0823, 0.8867, 0.2336], ["O", "1a", 0.141, 0.5301, 0.3171], ["O", "1a", 0.1415, 0.7561, 0.9624], ["O", "1a", 0.1962, 0.3991, 0.0487], ["O", "1a", 0.2357, 0.0776, 0.8891], ["O", "1a", 0.249, 0.646, 0.4648], ["O", "1a", 0.3192, 0.1372, 0.5306], ["O", "1a", 0.3888, 0.5841, 0.7411], ["O", "1a", 0.3946, 0.0413, 0.1975], ["O", "1a", 0.4596, 0.252, 0.6492], ["O", "1a", 0.5337, 0.313, 0.1363], ["O", "1a", 0.5448, 0.8946, 0.7029], ["O", "1a", 0.5825, 0.7336, 0.3861], ["O", "1a", 0.6423, 0.8153, 0.0309], ["O", "1a", 0.6454, 0.4563, 0.2538], ["O", "1a", 0.6995, 0.5455, 0.8971], ["O", "1a", 0.7366, 0.3865, 0.5805], ["O", "1a", 0.7531, 0.9618, 0.1461], ["O", "1a", 0.8183, 0.0296, 0.6379], ["O", "1a", 0.8915, 0.2352, 0.0801], ["O", "1a", 0.8926, 0.6984, 0.5416], ["O", "1a", 0.9616, 0.1438, 0.7546]], "relaxed_in": "r²SCAN+U (U = 1 eV on Cr, 1.4 eV on Ti and 1 eV on V)", "starting_structure": "a calculated one from the Materials Project"}, "ground_state": {"method": "r²SCAN+U", "program": "dft", "energy_above_hull_meV_per_atom": 49, "magnetic_order": "ferrimagnetic", "kind_of_order_is_decided_in_this_method": false}, "notes_on_the_results": {"notes": ["Electrons, whose edge lies at a point near k = (−0.36, 0.28, 0.14): 80 mₑ at 5° from [01−1], 160 at 21° from [1−1−1] and 250 at 14° from [111], with a harmonic mean of 130. Their density-of-states mass, that of one band with both spins which would hold as many carriers as all their valleys do, is 14.9 mₑ. At the edge's own wavevector, the next band of its spin lies 0.08 eV higher. Among the states within 0.1 eV of the edge, that vertical distance falls to about 0.04 eV. The other spin's edge lies about 0.08 eV higher.", "Holes, whose edge lies at the zone-boundary point k = (0, 0.5, 0): 20.1 mₑ at 12° from [01−1], 74 at 20° from [1−10] and 200 at 9° from [111], with a harmonic mean of 43.9. Their density-of-states mass, that of one band with both spins which would hold as many carriers as all their valleys do, is 11.9 mₑ. At the edge's own wavevector, the next band of its spin lies 0.19 eV lower. Among the states within 0.1 eV of the edge, that vertical distance falls to about 0.07 eV. The other spin's edge lies about 0.06 eV lower.", "HSE06 puts the conduction bottom at zone-boundary point k = (0.5, 0, 0), so the electrons' masses may differ from these.", "The gap of these bands, 1.46 eV, is well under HSE06's, 2.90, but HSE06 can overstate the gaps of such compounds, so either may be the nearer.", "The remaining notes are on the crystal's structure and ground state.", "The crystal's relaxation began in space group R3 with 36 atoms in the primitive cell, and didn't keep that symmetry.", "The magnetic order is undecided, since the lowest states are too close to rank with confidence."], "on_the_method": {"known_error": "We have no test on magnets or on bands as narrow as its electrons' and holes', whose masses depend strongly on the functional and the U, and whose real carriers often hop as small polarons."}}, "run_times": {"this_property": ["r²SCAN+U single point with band energies, 5 runs (36 atoms, 180 k-points, spin-polarised): from 2.6 min (bands at 1 k-point) to 7.3 min (bands at 320 k-points) on 16 vCPUs (AMD EPYC), summing to 24 min.", "BoltzTraP2, band interpolation and Boltzmann transport (36 atoms, 13 bands, 151 irreducible k-points): 5 s on 4 vCPUs (AMD EPYC).", "Together these used 6.3 vCPU-hours."]}}